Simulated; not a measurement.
{"formula": "C10H13Cl2N3O4", "space_group": "P-1", "property": "relaxed structure and formation energy", "method": {"name": "r²SCAN+rVV10", "program": "dft", "known_error": "On molecular and organic crystals with hydrogen in our tests, none with a Hubbard U, it put 14 formation energies 0.1 eV per atom below their measured enthalpies, and made volumes 5% too small, on average. Its competing phases and elements may have used any of our builds. Put on one zero, their energies agreed within 0.13 meV per atom in nine of ten, but about one magnetic run in fifty ended in another state."}, "notes": ["The hull is built from a list of measured and predicted phases of these elements, in the same method. Most of those were relaxed by a learned potential and then loosely by DFT, which in a few left the potential's cell as it was.", "The formation energy leaves out zero-point energy, which matters with so much hydrogen, and in our tests those of compounds rich in N–H bonds lay 0.06 to 0.19 eV per atom below their measured enthalpies.", "The cohesive energy is relative to free atoms, and not to free molecules.", "An organic compound can lie far above the hull and still keep, since its bonds change only over high barriers.", "The groups are judged by their atoms' distances, and leave out bonds to metals.", "A label such as C1 counts that element's sites, in the structure's order.", "The formation energy is relative to graphite, H₂ molecules, O₂ molecules, N₂ molecules and Cl₂ molecules.", "Our list of phases has no other structure of this formula, so none was compared.", "In a crystal of molecules, the gap in r²SCAN+rVV10 was typically 35 to 45% narrower than by G₀W₀ in our tests."], "values": {"formation_energy_eV_per_atom": -0.403, "energy_above_hull_meV_per_atom": 228, "cohesive_energy_eV_per_atom": 4.65, "band_gap_eV": 3.5, "gap_is_direct": false, "least_direct_gap_eV": 3.52, "density_g_per_cm3": 1.67, "volume_Å3_per_atom": 9.64, "magnetic_order": "none", "covalent_groups_of_non_metals_per_formula_unit": {"C10H9Cl2N3O2": 1, "H2O": 2}, "dimensions_of_bonding": 0, "is_polar": false, "nearest_neighbours_Å": {"H–O": 0.97, "H–N": 1.02, "C–H": 1.08, "C–O": 1.26, "C–N": 1.32, "C–C": 1.38, "C–Cl": 1.73}, "neighbours": {"C1 and C6": "1 H at 1.08 Å and 2 C at 1.38 to 1.39 Å (C–C–C 120°)", "C2": "3 C (2 at 1.39 and 1 at 1.51 Å)", "C3": "2 O at 1.26 Å (125° apart) and 1 C at 1.51 Å", "C4 and C9": "2 C at 1.38 to 1.41 Å (122° apart) and 1 Cl at 1.73 Å", "C5 and C8": "2 H at 1.09 to 1.10 Å (109 to 110° apart), 1 N at 1.46 to 1.47 Å and 1 C at 1.54 Å (N–C–C 102°)", "C7": "1 N at 1.40 Å and 2 C at 1.40 and 1.41 Å", "C10": "3 N (1 at 1.32, 1 at 1.33 and 1 at 1.34 Å)", "H1, H2, H5, H6, H7 and H9": "1 C at 1.08 to 1.10 Å", "H3 and H13": "1 O at 0.98 to 0.99 Å, facing 1 O at 1.72 to 1.75 Å (O–H···O 159 to 175°)", "H4 and H10": "1 O at 0.97 to 0.98 Å, facing 1 O at 1.80 to 1.82 Å (O–H···O 163 to 167°)", "H8": "1 N at 1.02 Å, facing 1 O at 1.92 Å (N–H···O 176°)", "H11 and H12": "1 N at 1.03 to 1.04 Å, facing 1 O at 1.67 to 1.69 Å (N–H···O 167 to 174°)", "O1 and O3": "1 C at 1.26 Å", "O2 and O4": "2 H at 0.97 to 0.99 Å (104 to 110° apart)", "N1, N2 and N3": "1 H at 1.02 to 1.04 Å and 2 C at 1.32 to 1.47 Å (C–N–C 110 to 122°)", "Cl1 and Cl2": "1 C at 1.73 Å"}, "lowest_mixture_of_other_formulas": [{"formula": "NH4Cl", "space_group": "P-43m", "share_of_atoms": 0.375, "formation_energy_eV_per_atom": -0.706, "structure_is_from": "the Materials Project"}, {"formula": "NH4HCO3", "space_group": "Pccn", "share_of_atoms": 0.312, "formation_energy_eV_per_atom": -0.965, "structure_is_from": "the Materials Project"}, {"formula": "C", "share_of_atoms": 0.266}, {"formula": "CO2", "space_group": "Pa-3", "share_of_atoms": 0.047, "formation_energy_eV_per_atom": -1.384, "structure_is_from": "the Materials Project"}], "energy_above_that_mixture_meV_per_atom": 228}, "structure": {"cell": {"a": 8.028, "b": 8.365, "c": 9.868, "alpha": 85.34, "beta": 74.97, "gamma": 74.5}, "sites": [["C", "2i", 0.0017, 0.2412, 0.4887], ["C", "2i", 0.0501, 0.8339, 0.6085], ["C", "2i", 0.091, 0.0687, 0.2742], ["C", "2i", 0.1246, 0.676, 0.3988], ["C", "2i", 0.1915, 0.3312, 0.9869], ["C", "2i", 0.2301, 0.8231, 0.5925], ["C", "2i", 0.3069, 0.6639, 0.3784], ["C", "2i", 0.2963, 0.1606, 0.9233], ["C", "2i", 0.3556, 0.7378, 0.4802], ["C", "2i", 0.4442, 0.3554, 0.8218], ["H", "2i", 0.0542, 0.3611, 0.9783], ["H", "2i", 0.1419, 0.2303, 0.4764], ["H", "2i", 0.1095, 0.8696, 0.9], ["H", "2i", 0.1502, 0.8583, 0.0466], ["H", "2i", 0.1944, 0.3372, 0.096], ["H", "2i", 0.2261, 0.1189, 0.8569], ["H", "2i", 0.2729, 0.8818, 0.6665], ["H", "2i", 0.259, 0.5676, 0.9159], ["H", "2i", 0.3214, 0.0667, 1.0037], ["H", "2i", 0.4, 0.1911, 0.2177], ["H", "2i", 0.4252, 0.8958, 0.2071], ["H", "2i", 0.4332, 0.4572, 0.2433], ["H", "2i", 0.4124, 0.7805, 0.8726], ["O", "2i", 0.0406, 0.0053, 0.1852], ["O", "2i", 0.1874, 0.8006, 0.9566], ["O", "2i", 0.2511, 0.0558, 0.2742], ["O", "2i", 0.463, 0.2735, 0.1725], ["N", "2i", 0.2888, 0.4433, 0.8989], ["N", "2i", 0.4331, 0.5772, 0.2649], ["N", "2i", 0.4617, 0.1939, 0.8388], ["Cl", "2i", 0.0551, 0.5875, 0.278], ["Cl", "2i", 0.4212, 0.2783, 0.5338]], "relaxed_in": "r²SCAN+rVV10", "before_relaxation": {"source": "a measured one from the Crystallography Open Database", "space_group": "P-1", "cell": {"a": 8.086, "b": 8.512, "c": 10.416, "alpha": 88.79, "beta": 73.15, "gamma": 77.35}, "sites": [["C", "2i", 0.0104, 0.2324, 0.4861], ["C", "2i", 0.0486, 0.8368, 0.607], ["C", "2i", 0.0853, 0.0675, 0.2713], ["C", "2i", 0.1106, 0.6826, 0.4014], ["C", "2i", 0.2146, 0.3424, 0.9932], ["C", "2i", 0.2288, 0.8183, 0.5871], ["C", "2i", 0.2925, 0.6628, 0.3784], ["C", "2i", 0.311, 0.1756, 0.9281], ["C", "2i", 0.3487, 0.7318, 0.4744], ["C", "2i", 0.4629, 0.3627, 0.8238], ["H", "2i", 0.093, 0.371, 0.992], ["H", "2i", 0.128, 0.223, 0.473], ["H", "2i", 0.128, 0.849, 0.912], ["H", "2i", 0.141, 0.859, 0.033], ["H", "2i", 0.211, 0.351, 0.089], ["H", "2i", 0.248, 0.13, 0.877], ["H", "2i", 0.271, 0.86, 0.645], ["H", "2i", 0.279, 0.551, 0.917], ["H", "2i", 0.338, 0.101, 0.992], ["H", "2i", 0.411, 0.194, 0.227], ["H", "2i", 0.425, 0.868, 0.206], ["H", "2i", 0.427, 0.483, 0.259], ["H", "2i", 0.432, 0.789, 0.853], ["O", "2i", 0.0273, 0.0163, 0.1852], ["O", "2i", 0.1826, 0.8027, 0.9594], ["O", "2i", 0.2454, 0.0454, 0.267], ["O", "2i", 0.473, 0.2516, 0.2047], ["N", "2i", 0.3136, 0.4485, 0.9074], ["N", "2i", 0.4158, 0.5739, 0.2632], ["N", "2i", 0.4754, 0.2067, 0.8374], ["Cl", "2i", 0.0331, 0.5985, 0.2864], ["Cl", "2i", 0.4265, 0.2954, 0.5463]]}}, "measured": ["The calculation began from the structure of COD 2008652 (Acta Crystallographica C, 1999, doi:10.1107/S0108270199003832)."], "notes_on_the_results": {"notes": ["DFT reaches this structure both by itself and after a learned potential has taken the relaxation's first steps. No distortion of lower symmetry was looked for, except any that an order of spins or orbitals brings, so the crystal may be unstable against one.", "Its volume ends 8% smaller than in the measured structure from which it began. The calculation leaves out thermal and zero-point expansion.", "The strongest bonds, judged by their lengths, form separate C₁₀H₉O₂N₃Cl₂ and H₂O groups, and the shortest contact between those is H–O at 1.67 Å. Between atoms other than H it is O–O at 2.69 Å.", "No moments survive from a start with parallel spins.", "The band gap is indirect, from the zone-boundary point k = (0.5, 0, 0) to the zone-boundary point k = (0, 0.5, 0). The least direct gap lies at a point near k = (0, 0.44, −0.09). Here k is in the reciprocal axes of the conventional cell."]}, "run_times": {"relaxation_and_ground_state": ["The learned potential PET-MAD, first guess at the structure, which DFT may not use (64 atoms): 27 s on 4 vCPUs (Intel Xeon).", "r²SCAN+rVV10 single point, 2 runs (64 atoms, 18 k-points, spin-polarised): 11 s each on 16 vCPUs (AMD EPYC).", "r²SCAN+rVV10 relaxation, 5 runs (64 atoms): from 8 s (12 k-points, 2 steps) to 46 s (18 k-points, 14 steps) on 16 vCPUs, summing to 2.3 min.", "r²SCAN+rVV10 single point with band energies, 3 runs (64 atoms, 18 k-points): from 14 s (bands at 30 k-points) to 33 s (bands at 98 k-points) on 16 vCPUs, summing to 68 s.", "Together these used 62 vCPU-minutes."]}}